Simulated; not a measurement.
{"material": "amorphous As₃₇Te₄₀Se₂₃", "nominal_atomic_percent": {"As": 37.0, "Se": 23.0, "Te": 40.0}, "how_its_cells_were_made": "A learned potential (a NEP) cooled 6 melts of about 99 atoms (starting temperature 1200 K) at 0.7 K/ps, under 0.3 GPa, and another, PET-MAD, annealed them. VASP, in r²SCAN+rVV10 without spin, then relaxed each glass's atoms and volume at 0 K. The melts were cooled under a load, which was chosen to bring six trial glasses near their measured densities. So fast a quench leaves more disorder than a real glass has, and the composition may really crystallise or unmix.", "cell": "Number 3 of 6. One cell's values scatter about the glass's.", "atoms_in_the_cell": {"As": 38, "Se": 23, "Te": 41}, "structure": {"method": "A learned potential's quench, last relaxed in r²SCAN+rVV10 by our DFT code.", "cubic_cell_side_angstrom": 14.732, "positions_angstrom": {"As": [[5.03, 14.36, 2.99], [3.83, 11.16, 11.81], [1.96, 6.96, 11.63], [7.2, 4.73, 13.46], [1.87, 4.01, 4.13], [11.14, 11.1, 0.92], [4.97, 10.51, 1.86], [14.68, 14.15, 7.97], [13.27, 9.27, 8.81], [8.43, 6.02, 0.43], [12.88, 12.28, 5.41], [3.46, 11.97, 0.55], [11.93, 4.91, 14.6], [13.2, 2.63, 3.06], [10.31, 4.91, 3.66], [12.16, 10.49, 12.04], [4.02, 8.92, 12.99], [9.55, 9.38, 9.18], [10.46, 12.79, 10.54], [0.98, 10.62, 3.27], [9.02, 0.19, 7.33], [1.55, 13.59, 13.14], [5.1, 5.37, 7.89], [11.4, 2.96, 4.75], [7.57, 2.14, 4.14], [9.52, 4.94, 11.54], [0.29, 5.89, 10.07], [5.87, 8.14, 5.5], [9.9, 3.96, 0.94], [5.41, 8.9, 9.3], [2.03, 13.85, 9.28], [0.32, 2.87, 0.12], [6.27, 5.16, 10.11], [3.83, 3.03, 1.33], [13.55, 0.4, 11.17], [11.47, 2.06, 8.67], [2.85, 7.48, 3.11], [12.15, 3.21, 12.8]], "Se": [[7.9, 4.39, 3.43], [5.83, 9.59, 14.53], [10.32, 6.29, 5.58], [1.93, 6.27, 4.96], [1.44, 11.49, 11.99], [13.73, 8.85, 11.17], [5.86, 8.22, 11.61], [12.53, 9.68, 14.26], [13.53, 13.09, 9.88], [11.41, 0.26, 7.07], [11.31, 7.89, 8.49], [3.55, 10.39, 9.56], [9.93, 9.54, 11.59], [6.97, 6.32, 6.65], [14.58, 3.32, 12.55], [13.78, 2.16, 9.2], [1.41, 0.53, 11.16], [11.76, 4.55, 10.82], [3.81, 7.32, 8.48], [2.46, 1.81, 14.49], [5.7, 2.19, 12.1], [1.93, 4.32, 9.31], [2.78, 9.47, 4.45]], "Te": [[8.66, 6.08, 9.35], [7.82, 12.16, 10.77], [6.76, 12.46, 2.16], [10.37, 13.08, 14.02], [13.3, 13.06, 2.94], [14.38, 0.6, 4.31], [6.82, 11.95, 7.04], [4.78, 5.08, 14.55], [11.72, 1.43, 1.32], [4.81, 14.46, 11.98], [8.56, 2.48, 13.91], [0.23, 7.5, 7.96], [0.21, 6.89, 13.66], [8.89, 9.76, 0.92], [10.38, 6.73, 13.47], [1.44, 10.31, 0.69], [9.47, 0.6, 2.99], [8.49, 13.48, 5.19], [7.65, 12.92, 13.51], [12.44, 9.69, 5.31], [1.22, 5.32, 0.91], [2.64, 13.53, 2.45], [5.75, 1.28, 1.03], [10.39, 0.67, 10.79], [0.56, 12.02, 6.53], [8.48, 2.68, 6.56], [13.7, 8.91, 2.98], [4.3, 3.34, 4.83], [4.17, 0.51, 5.76], [8.05, 9.56, 5.05], [9.52, 8.15, 3.16], [10.48, 11.67, 8.12], [6.78, 2.59, 9.78], [3.54, 1.13, 8.47], [5.87, 13.9, 9.51], [12.83, 4.79, 6.05], [3.17, 4.61, 11.73], [4.31, 12.27, 6.0], [5.47, 7.04, 3.15], [0.53, 3.13, 6.24], [13.81, 13.85, 13.78]]}}, "density": {"method": "The volume that VASP's r²SCAN+rVV10 gave after the learned potential's quench.", "known_error": "It was about 4% under the measured density in 32 chalcogenide glasses and films.", "g_per_cm3": 5.14}, "thermal_conductivity": {"method": "Calculated by the harmonic theory of Allen and Feldman, in r²SCAN+rVV10 without spin, by our plane-wave PAW DFT code. That relaxed the cell's atoms again at its volume, to 0.003 eV/Å, and found its force constants by perturbation theory, at 300 eV and Γ. They were interpolated to 4×4×4 wavevectors, with the long-ranged forces of the Born charges. A mode's diffusivity sums its couplings to the others by the heat flux, and we gave that sum's delta function a Gaussian's standard deviation of 0.32 meV, which is four spacings of the lower half of the modes. The modes have Bose–Einstein statistics, and the structure is frozen at every temperature. Anharmonicity, the long free paths of sound waves, any electrons' heat and a film's interfaces are left out.", "known_error": "It usually reads low, and it failed its check on changes. For about 35 chalcogenide glasses and films at room temperature, it gave a median of about 0.75 of the measured value, and 0.6 to 1.15 for eight in ten. Most bulk selenides read about 0.7, as did Ge₂Sb₂Te₅, the best-measured film, while one laboratory's films and two Te-rich glasses mostly read high. It followed the changes among bulk Ge–Ga–Se glasses, but among like tellurides it did worse than assuming none. Other temperatures are unchecked, and many such glasses soften or crystallise below 600 K.", "at_300_k_w_per_m_k": 0.134, "along_x_y_and_z_at_300_k_w_per_m_k": [0.146, 0.129, 0.126], "by_temperature_w_per_m_k": {"100 K": 0.125, "150 K": 0.13, "200 K": 0.132, "250 K": 0.133, "300 K": 0.134, "400 K": 0.134, "500 K": 0.134, "600 K": 0.135}}, "dielectric_response": {"method": "Perturbation theory in r²SCAN+rVV10 by our DFT code, on one shifted k-point, with the ions' part from the harmonic modes at Γ. One soft mode can dominate that part in a cell.", "known_error": "These weren't checked against measurements, and defect levels in a quenched cell's gap can inflate them. In 99 chalcogenide cells the electronic constant was a median 6% above that of a method in VASP, and the static one 9%. In this cell, the program warned that the k-points may be too few for this response.", "electronic_dielectric_constant": 14.5, "static_dielectric_constant": 27.5, "mean_born_charges_e": {"As": 1.32, "Se": -1.42, "Te": -0.43}}, "run_times": ["r²SCAN+rVV10 relaxation, perturbation theory with a field and Allen–Feldman sums in our DFT code (102 atoms): 2,958 s on 16 vCPUs (AMD EPYC)."]}